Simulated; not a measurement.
{"formula": "FeNbSe3", "space_group": "P2_1/m", "property": "band gap", "method": {"name": "HSE06, without phonons or spin–orbit coupling", "program": "dft", "known_error": "In our tests HSE06 left no gap in two magnets that are measured to have one of about 1 eV or more."}, "notes": ["The calculation keeps the crystal's symmetry, so it could miss a gap that needs orbitals or charges to order, or atoms to pair.", "Spin–orbit coupling, which is left out, can open a gap in a partly filled 4d or 5d shell.", "The remaining notes are on the crystal's structure and ground state.", "r²SCAN+rVV10 can give a metal moments that are too large, or that the real one lacks, and can choose the wrong order."], "caution": "The crystal's structure or ground state is in some doubt; see the notes after the results.", "structure": {"cell": {"a": 6.983, "b": 3.519, "c": 9.914, "beta": 115.68}, "sites": [["Fe", "2e", 0.042, 0.25, 0.4057], ["Nb", "2e", 0.9627, 0.25, 0.8142], ["Se", "2e", 0.22, 0.25, 0.6778], ["Se", "2e", 0.3219, 0.25, 0.3345], ["Se", "2e", 0.7746, 0.25, 0.9981]], "relaxed_in": "r²SCAN+rVV10", "starting_structure": "a calculated one, made by putting other elements into a structure from the Materials Project or the Crystallography Open Database and relaxing it with the learned potential PET-OMat"}, "values": {"band_gap_eV": 0.0}, "ground_state": {"method": "r²SCAN+rVV10", "program": "dft", "energy_above_hull_meV_per_atom": 35, "band_gap_eV": 0.0, "magnetic_order": "antiferromagnetic"}, "notes_on_the_results": {"notes": ["The bands touch, cross or nearly do, so any gap is under 0.05 eV.", "The band edges aren't followed once the gap has closed, so how far the bands overlap or have crossed is unknown.", "The remaining notes are on the crystal's structure and ground state.", "The ground state's bands, in r²SCAN+rVV10, touch or overlap only slightly, and that functional can close a real gap."]}, "run_times": {"this_property": ["HSE06 single point with band energies, 3 runs (20 atoms, 42 k-points, spin-polarised): from 74 s to 82 s (both of those: bands at 6 k-points) on 32 vCPUs (AMD EPYC), summing to 3.9 min.", "PBEsol+U single point, 6 runs (20 atoms, 8 k-points, spin-polarised): 8 to 14 s each on 4 vCPUs, summing to 63 s.", "PBEsol+U search for the lowest filling of the orbitals (20 atoms, 8 k-points, spin-polarised, light settings): 3.4 min on 4 vCPUs (Intel Xeon 6975P-C).", "Together these used 2.4 vCPU-hours."]}}